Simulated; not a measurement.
{"formula": "Y3RhPt2AlSn2", "space_group": "Amm2", "property": "Bader charges", "method": {"name": "r²SCAN, with Bader's analysis of the density", "program": "our DFT code", "known_error": "In our tests on over 100 crystals, our DFT code's and VASP's mean charges of an element differed by 0.01 e in the median, and by about 0.3 e at most, in perchlorates, where our DFT code's match a calculation with all the electrons."}, "notes": ["A Bader charge is not an oxidation state: in a salt it's usually smaller, and in an alloy it also counts how the atoms share the space.", "Our own script averages the atoms' charges, and gives any maximum of the density on a bond between two like atoms of a non-metal or metalloid to those atoms.", "Electrons between the atoms, as in an electride, count as an atom's unless the density has a maximum there.", "The values leave out spin–orbit coupling."], "structure": {"cell": {"a": 3.831, "b": 13.119, "c": 7.442}, "sites": [["Y", "2a", 0, 0, 0], ["Y", "4d", 0, 0.2011, 0.3769], ["Rh", "2a", 0, 0, 0.5691], ["Pt", "4e", 0.5, 0.1616, 0.0913], ["Al", "2b", 0.5, 0, 0.3318], ["Sn", "4e", 0.5, 0.1271, 0.7076]], "relaxed_in": "r²SCAN", "starting_structure": "a calculated one from the Open Quantum Materials Database"}, "values": {"mean_charges_e": {"Y": 1.73, "Rh": -1.87, "Pt": -2.12, "Al": 1.26, "Sn": -0.17}, "mean_basin_volumes_Å3": {"Y": 14.9, "Rh": 25.0, "Pt": 29.5, "Al": 11.2, "Sn": 23.6}}, "ground_state": {"method": "r²SCAN", "program": "our DFT code", "energy_above_hull_meV_per_atom": 25, "magnetic_order": "none"}, "run_times": {"this_property": ["Our DFT code, r²SCAN single point with Bader charges (9 atoms, 480 k-points): 44 s on 4 vCPUs (AMD EPYC)."]}}